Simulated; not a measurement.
{"formula": "Y7Rh2S2", "space_group": "Imm2", "property": "optical response and colour of a metal", "method": {"name": "r²SCAN", "program": "dft", "known_error": "In our tests on 21 metals, its reflectance near 633 nm missed the measured one by 4 percentage points in the median, but by 19 to 28 in copper, TiN and AuAl₂, and in an earlier test by 38 in VN."}, "notes": ["The spectrum is that of independent particles, without local fields or spin–orbit coupling. The free electrons' damping isn't calculated, but taken as 0.1 eV. The transitions between bands are smeared by 0.1 eV, and their lifetimes, which would smooth peaks and dips, are left out.", "A reflectance is a flat surface's at normal incidence, and the colour is that of its mirror reflection in daylight. They and ε are means over polarisations. The film is free-standing and has that mean ε, and the sunlight is AM1.5G. The sphere is far smaller than the wavelength, and a value for a range is a mean over photon energy. The dip is the lowest clear local minimum from 390 to 750 nm, and its place is only rough.", "The lowest plasmon is taken as the first energy at which ε₁ rises through zero with an ε₂ under 2, or under 5 if that zero is sharp. The strongest peak of energy loss can lie far higher. Over 8 eV ε₁ often grazes zero, so the plasmon can be many eV wide, and another zero could have counted. Its energy hasn't been tested against measurement."], "structure": {"cell": {"a": 3.854, "b": 15.021, "c": 9.159}, "sites": [["Y", "2a", 0, 0, 0], ["Y", "4d", 0, 0.1193, 0.3953], ["Y", "4d", 0, 0.3178, 0.6084], ["Y", "4d", 0, 0.366, 0.2395], ["Rh", "4d", 0, 0.2418, 0.9127], ["S", "2a", 0, 0, 0.6422], ["S", "2b", 0, 0.5, 0.7435]], "relaxed_in": "r²SCAN", "starting_structure": "a guess, made by putting other elements into a structure that a learned potential had relaxed, and scaling its cell"}, "values": {"unscreened_plasma_energy_of_free_electrons_eV": 1.48, "least_unscreened_plasma_energy_over_polarisations_eV": 0.83, "polarisation_of_plasmon_and_onset": "along a", "lowest_plasmon_eV": 14.57, "interband_onset_eV": null, "reflectance_percent": {"450 nm": 35, "550 nm": 39, "633 nm": 47, "650 nm": 48}, "permittivity_at_633_nm": {"ε1": -0.58, "ε2": 12}, "dip_in_reflectance": {"wavelength_nm": 460, "reflectance_percent": 35}, "interband_ε2": {"0.5 eV": 49, "0.75 eV": 41, "1 eV": 32, "1.25 eV": 25, "1.5 eV": 18, "2 eV": 11, "3 eV": 10, "5 eV": 7.4}, "plasmonic_quality_−ε1/ε2_at_633_nm": 0.05, "colour_CIELAB": {"L*": 70, "a*": 5, "b*": 5, "C*": 7}, "sunlight_absorbed_by_an_opaque_piece_percent": 50, "daylight_through_a_10_nm_film_percent": 42, "width_of_hyperbolic_range_eV": 0.0, "absorption_of_a_small_sphere_in_water_um2_per_um3": {"400 to 700 nm": 19, "700 to 1350 nm": 6.9}, "mean_interband_ε2_from_800_to_2500_nm": 33}, "ground_state": {"method": "r²SCAN", "program": "dft", "energy_above_hull_meV_per_atom": 65, "magnetic_order": "none"}, "notes_on_the_results": {"notes": ["The free electrons' plasma energy is 1.48 eV (2.1 along a, 1.2 along b and 0.8 along c). The plasmon is given for light polarised along a, where the crystal conducts best. That polarisation's ε₁ first rises through zero at 0.42 eV, but with an ε₂ of 45 that is too damped to count as a plasmon. The lowest zero that is sharp, or has little loss, is the plasmon at 14.57 eV.", "For light polarised along a, the ε₂ of the transitions between bands is already over 1 at 0.3 eV, the lowest energy that is looked at, so no onset is given. A clear window, in which it stays under 1 just above the plasmon, is looked for only where the plasmon lies under 5 eV.", "At 633 nm, by axis, ε is −4.4 + 13i along a, 2.8 + 13i along b and −0.15 + 10i along c. Depending on the polarisation, it reflects 54% along a, 43% along b and 43% along c, a contrast of 11 points.", "The absorption of a small sphere of it in water has no strong, clear peak between 0.5 and 5 eV, but rises to 53 μm² per μm³ by 5 eV. The sphere's plasmon needs ε₁ near −3.5 and a small ε₂.", "From 0.87 eV to 2.38 eV, ε₁ is negative for one polarisation and positive for another, and that is the widest of several such stretches. But to count as hyperbolic it has to be larger in size than ε₂ in both, and no such range is 0.05 eV wide. Within that stretch it comes nearest at 1.73 eV, where ε is −3.2 + 16i along a, 4.1 + 13i along b and −3.4 + 11i along c."]}, "run_times": {"this_property": ["r²SCAN single point with independent-particle optics (11 atoms, 225 k-points, 182 bands, k·p interpolation between the k-points): 2.3 min on 4 vCPUs (AMD EPYC)."]}}